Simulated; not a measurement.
{"formula": "CuZnSb", "space_group": "F-43m", "property": "Bader charges", "method": {"name": "r²SCAN, with Bader's analysis of the density", "program": "our DFT code", "known_error": "In our tests on over 100 crystals, our DFT code's and VASP's mean charges of an element differed by 0.01 e in the median, and by about 0.3 e at most, in perchlorates, where our DFT code's match a calculation with all the electrons."}, "notes": ["A Bader charge is not an oxidation state: in a salt it's usually smaller, and in an alloy it also counts how the atoms share the space.", "Our own script averages the atoms' charges, and gives any maximum of the density on a bond between two like atoms of a non-metal or metalloid to those atoms.", "Electrons between the atoms, as in an electride, count as an atom's unless the density has a maximum there.", "The values leave out spin–orbit coupling."], "structure": {"cell": {"a": 6.054}, "sites": [["Cu", "4a", 0, 0, 0], ["Zn", "4c", 0.25, 0.25, 0.25], ["Sb", "4d", 0.75, 0.75, 0.75]], "relaxed_in": "r²SCAN", "starting_structure": "a calculated one from the Alexandria database"}, "values": {"mean_charges_e": {"Cu": -0.21, "Zn": 0.39, "Sb": -0.18}, "mean_basin_volumes_Å3": {"Cu": 14.2, "Zn": 14.9, "Sb": 26.3}}, "ground_state": {"method": "r²SCAN", "program": "our DFT code", "energy_above_hull_meV_per_atom": 61, "magnetic_order": "none"}, "run_times": {"this_property": ["Our DFT code, r²SCAN single point with Bader charges (3 atoms, 16×16×16 k-mesh): 29 s on 4 vCPUs (Intel Xeon)."]}}